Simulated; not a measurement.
{"formula": "Ba2Zn3As2O2", "space_group": "I4/mmm", "property": "band gap", "method": {"name": "HSE06, without phonons or spin–orbit coupling, but for the values that name the coupling", "program": "dft", "known_error": "In our tests on 150 semiconductors to which it gave 1 to 4 eV, HSE06 missed the measured gap by 0.3 eV on average, and was up to about 1 eV too narrow in ionic ones."}, "notes": ["The change that spin–orbit coupling makes to the gap is from HSE06 made self-consistent with it.", "In our tests on 16 gaps under 4 eV, HSE06 with the coupling was 0.2 eV narrower than measured on average, and it can be 1 eV narrower in an ionic crystal.", "Coordinates of k are in the reciprocal axes of the conventional cell."], "values": {"band_gap_eV": 1.07, "gap_type": "indirect", "valence_top_at": "Γ", "conduction_bottom_at": "zone-boundary point k = (0, 0, 1)", "least_direct_gap_eV": 1.16, "least_direct_gap_at": "Γ", "band_gap_with_spin_orbit_eV": 0.95, "least_direct_gap_with_spin_orbit_eV": 1.04}, "structure": {"cell": {"a": 4.168, "c": 19.915}, "sites": [["Ba", "4e", 0, 0, 0.4113], ["Zn", "2a", 0, 0, 0], ["Zn", "4d", 0, 0.5, 0.25], ["As", "4e", 0, 0, 0.1753], ["O", "4c", 0, 0.5, 0]], "relaxed_in": "r²SCAN", "starting_structure": "a calculated one from the Materials Project"}, "ground_state": {"method": "r²SCAN", "program": "dft", "energy_above_hull_meV_per_atom": 6, "band_gap_eV": 0.65, "magnetic_order": "none"}, "run_times": {"this_property": ["HSE06 single point with band energies (9 atoms, 147 k-points, bands at 2 k-points): 73 s on 16 vCPUs (Intel Xeon).", "r²SCAN+SOC single point with band energies (9 atoms, 72 k-points, with a search for the band edges): 30 s on 16 vCPUs (AMD EPYC).", "HSE06+SOC single point with band energies (9 atoms, 147 k-points, bands at 1 k-point): 2.8 min on 32 vCPUs (AMD EPYC).", "Together these used 2.0 vCPU-hours."]}}